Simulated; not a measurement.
{"formula": "LiWF5", "space_group": "C2/c", "property": "magnetic ground state among collinear orders", "method": {"name": "r²SCAN+U (U = 3 eV on W)", "program": "dft", "known_error": "On oxides and halides with a U in our tests, it told rightly whether a magnet has a net moment or is an antiferromagnet in 158 of 184, missed measured ordered moments by 0.3 μB on average, and gave an order to 10 of 11 that really have none. Its competing phases and elements may have used any of our builds. Put on one zero, their energies agreed within 0.13 meV per atom in nine of ten, but about one magnetic run in fifty ended in another state."}, "notes": ["The moments are spins alone, and a site's is that within a sphere whose radius is about 0.4 of its atom's shortest bond. That holds only a third to three quarters of a 4d or 5d ion's spin.", "The values with spin–orbit coupling rest on a further run, with no atom moved and the spins started along c. All the others leave it out.", "The gap in r²SCAN+U may be too narrow, but a U on Mo or W can also open a gap in a crystal that is really a metal.", "The magnetic orders were compared without spin–orbit coupling, which is strong on W, and can change which is lowest."], "caution": "Some of these results are doubtful; see the notes after them.", "values": {"magnetic_order": "antiferromagnetic", "kind_of_order_is_decided_in_this_method": true, "net_moment_μB_per_formula_unit": 0.0, "site_moments_μB": {"W": [0.91, -0.91]}, "with_spin_orbit": {"sizes_of_spin_moments_μB": {"W": 0.89}}, "without_it_on_the_same_k_points": {"sizes_of_spin_moments_μB": {"W": 0.91}}, "list_of_orders": [{"order": "the ground state's order (spins opposed in all of the W–W pairs at 3.91 Å, all at 5.34 Å and none at 5.40 Å)", "energy_meV_per_magnetic_atom": -7.9}, {"order": "spins opposed in all of the W–W pairs at 3.91 Å, none at 5.34 Å and all at 5.40 Å", "energy_meV_per_magnetic_atom": -7.9}, {"order": "spins opposed in all of the W–W pairs at 3.91 Å, half at 5.34 Å and half at 5.40 Å", "energy_meV_per_magnetic_atom": -7.9}, {"order": "spins opposed in half of the W–W pairs at 3.91 Å, half at 5.34 Å and none at 5.40 Å", "energy_meV_per_magnetic_atom": -3.8}, {"order": "parallel spins", "energy_meV_per_magnetic_atom": 0}]}, "structure": {"cell": {"a": 8.384, "b": 6.814, "c": 7.876, "beta": 119.2}, "sites": [["Li", "4e", 0, 0.4469, 0.25], ["W", "4a", 0, 0, 0], ["F", "4e", 0, 0.912, 0.25], ["F", "8f", 0.0325, 0.2719, 0.4499], ["F", "8f", 0.2374, 0.4613, 0.8562]], "relaxed_in": "r²SCAN+U (U = 3 eV on W)", "starting_structure": "a calculated one from the Alexandria database"}, "ground_state": {"method": "r²SCAN+U", "program": "dft", "energy_above_hull_meV_per_atom": 11}, "notes_on_the_results": {"notes": ["By their coarse meshes of k-points, the list's energies can be several meV off.", "The lowest calculated mixture of competing phases rests on the fitted energy of W, with which that metal's compounds are usually off by 0.1 eV for each of its atoms, and seldom by over 0.3. Alloys and other metal-rich compounds of W are left out in r²SCAN+U, and one of them might lower the mixture.", "Spins are opposed in all of the W–W pairs at 3.94 Å and in all at 5.35 Å. The spins form alternating (001) layers, 3.4 Å apart. The pairs that F bridges at over 140° are W–F–W at 3.94 Å (146°), all opposed.", "This is the lowest state found from 14 collinear starts. The list's distances and energies, per W, are from rougher runs with fewer k-points, on the structure relaxed from parallel spins. With the two compared states relaxed and with the full k-points, this state lies 10.6 meV per W below parallel spins. The list leaves out further states, from −3.8 up.", "The electrons with a U may settle in several states, and this is the lowest that a search found in this cell."]}}